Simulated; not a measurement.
{"material": "amorphous SiO₂/largely crystalline HfO₂ with an oxide layer of Sm", "family": "dipole layers between amorphous silica and largely crystalline hafnia", "design": {"dopant": "Sm", "codopant": null, "share": 50}, "added_cations_1e14_per_cm2": {"Sm": 7.26}, "method": "Learned potentials made this structure. NEP89 quenched the two films, and PET-MAD relaxed them, and then, with every mass set to 25 u, melted the middle of the stack at 5000 K, held it at 3200 K for 4.5 ps, cooled it to 1400 K in 9 ps and then to 100 K, and relaxed it. r²SCAN in our DFT code at 500 eV (PAW, Γ point, dipole correction) then relaxed it for up to 12 steps, towards 0.12 eV/Å. Atoms tagged 0 stayed where the potentials put them, and those tagged 2 moved as one body. The undoped stacks' and crystalline oxides' values were calculated beforehand in our DFT code, with the same PAW files. A threshold shift is the vacuum step of a blank, which is the same stack with a layer of HfO₂, less this stack's. The learned potential is poor for open 4f shells, so it melted Y in place of Sm, and only the DFT relaxation tells the two apart. There Sm is trivalent, with its 4f electrons held in the core, so their levels are left out of the gap.", "check_against_measurements": "This method missed its check: for six elements, differences between mean shifts were 0.32 V off, where 0.25 was allowed and predicting no change gives 0.44. That supports a large change's direction, and not its size. The other quantities are unchecked. No measured shift was compared for Sm.", "limits": "There is no silicon channel, gate metal or fixed charge, and the layer was put at the interface by hand. The potentials have no explicit long-range electrostatics. PET-MAD's energies favour large dipoles more than r²SCAN's do, so it probably exaggerates differences between layers. The slab's free faces can set its gap. The melt's height is fixed by an assumed volume for each oxide, which the added thickness mostly repeats.", "note": "This is one small glass. Its step scatters from glass to glass by 0.6 to 1.2 V, depending on the layer, so only the mean of many is a prediction. A state's shares are as our DFT code divides it among the atoms, and another division would give other shares.", "caution": "Some of these results are doubtful; see the notes after them.", "zero_of_the_shifts": "The blank only adds HfO₂ to HfO₂, which should shift nothing, yet its vacuum step lies 0.26 ± 0.05 V from that of the stack with no layer, for an unknown cause. So the zero of these shifts is unsure by about that much, and those from the blank were mostly more negative than the measured ones.", "threshold_shift_of_all_cells_V": {"mean": -0.612, "standard_error": 0.08, "cells": 127, "mean_from_the_stack_with_no_layer": -0.344}, "r2SCAN": {"vacuum_step_hafnia_less_silica_eV": -0.358, "slab_gap_eV": 3.917, "highest_filled_state_shares": {"O": 0.95, "Si": 0.0, "Hf": 0.04, "Sm": 0.0}, "lowest_empty_state_shares": {"O": 0.52, "Si": 0.01, "Hf": 0.28, "Sm": 0.2}, "threshold_shift_V": -1.264, "largest_force_left_eV_per_angstrom": 0.139, "dopants": {"Sm": {"effective_coordination_number": 5.24, "oxygen_bond_angstrom": 2.346, "share_of_its_oxygens_on_Si": 0.45, "share_of_its_oxygens_on_Hf": 0.65}}, "Si_O_Si_bridges": 41, "oxygens_on_one_Si": 14, "O_O_bonds": 0}, "structure_from_the_learned_potentials": {"cell_angstrom": [10.5, 10.5, 29.0], "elements": "O Si O Si O O O Si Si Si Si O O O O O O O Si O O O O O O O O Si Si O O O Si Si Si Si O O O O O Si O Si Si O O Si O O O Si Si Si O O Si O O O O O O O O O O Si Si O O Si O O O O Hf O Hf O Hf O O O O O O O Hf O O O O Hf O Hf Hf Hf Hf Hf O O O O O O O O Hf Hf O O O O O O O O Hf Hf O O Hf O Hf O O Hf O Hf O Hf O O Hf O Hf O Hf Hf O Hf O O Sm Sm Sm Sm O Sm O Sm O O O O O Sm O O O O O Sm", "tags": "11100011011101111000110011011101001011001111000111100000000100000100000112211211111112122112122122112222121111211122211212222222211211212212112211111111111111111111", "positions_angstrom": [[0.638, 4.259, 16.9], [8.083, 4.606, 14.963], [6.722, 2.359, 10.016], [8.991, 2.382, 6.249], [5.299, 9.043, 7.149], [9.316, 6.219, 5.163], [4.562, 3.433, 15.072], [8.569, 0.183, 11.136], [4.609, 7.704, 7.732], [0.542, 4.834, 10.349], [6.488, 2.048, 11.623], [1.771, 10.295, 10.044], [9.418, 9.768, 7.511], [10.094, 10.46, 11.701], [6.922, 5.667, 9.6], [3.203, 3.678, 12.476], [4.263, 5.145, 9.568], [3.86, 3.095, 8.037], [1.38, 1.75, 6.608], [6.755, 5.609, 5.156], [0.58, 3.501, 11.389], [4.906, 7.622, 9.336], [10.026, 8.776, 5.162], [5.055, 3.831, 5.897], [8.044, 1.463, 12.104], [8.797, 0.858, 9.675], [8.08, 2.36, 7.603], [5.434, 6.206, 10.051], [1.044, 7.093, 12.461], [2.382, 6.779, 13.366], [10.437, 7.407, 7.361], [5.46, 0.831, 11.925], [5.292, 5.45, 5.83], [2.692, 6.386, 6.18], [2.637, 0.922, 9.315], [8.342, 5.941, 8.789], [5.388, 6.539, 11.648], [9.624, 5.258, 9.622], [0.071, 2.704, 6.522], [8.96, 0.892, 5.545], [1.748, 4.337, 9.394], [2.093, 2.771, 11.737], [1.059, 6.083, 11.195], [0.661, 9.508, 10.855], [9.948, 10.167, 6.013], [8.339, 5.241, 7.348], [8.464, 3.611, 5.33], [7.55, 1.519, 8.877], [7.583, 9.463, 11.191], [10.106, 7.135, 13.151], [6.045, 3.31, 12.487], [4.161, 2.634, 6.515], [5.199, 0.071, 7.664], [8.218, 5.172, 5.729], [0.951, 0.298, 6.01], [2.693, 2.35, 5.843], [10.4, 7.28, 5.73], [2.547, 5.174, 7.274], [3.906, 0.121, 8.642], [10.29, 8.658, 9.783], [8.208, 7.57, 8.63], [5.4, 6.366, 7.196], [3.919, 6.022, 5.146], [6.625, 0.3, 8.371], [1.715, 1.569, 8.172], [2.862, 2.057, 10.463], [4.995, 1.237, 6.537], [9.597, 8.398, 8.361], [3.162, 4.442, 8.601], [3.12, 7.67, 7.074], [1.366, 6.71, 5.329], [10.478, 5.73, 16.536], [4.353, 2.41, 17.771], [1.86, 9.711, 23.85], [1.861, 6.214, 23.854], [9.256, 3.812, 18.852], [4.642, 4.388, 19.444], [1.858, 2.711, 23.85], [7.058, 8.604, 18.587], [1.622, 8.174, 18.715], [5.336, 0.944, 19.046], [3.28, 0.184, 19.192], [2.512, 1.606, 15.493], [5.827, 5.771, 20.165], [5.817, 1.083, 15.28], [4.265, 4.464, 21.84], [8.878, 9.285, 18.338], [9.515, 4.469, 21.839], [3.011, 7.962, 23.425], [6.077, 9.799, 19.982], [0.367, 9.805, 20.235], [9.518, 7.961, 21.841], [6.934, 7.91, 16.622], [3.007, 0.962, 23.422], [6.786, 0.964, 22.037], [5.509, 6.373, 16.518], [0.425, 9.712, 22.32], [5.676, 6.213, 22.324], [3.37, 8.836, 18.214], [10.159, 8.008, 19.384], [9.512, 0.968, 21.838], [1.54, 4.464, 22.036], [9.551, 9.716, 23.788], [9.549, 2.716, 23.79], [5.552, 2.741, 20.14], [9.553, 6.213, 23.796], [8.113, 7.158, 19.465], [4.711, 7.359, 18.098], [1.083, 0.332, 15.996], [2.703, 7.409, 15.205], [6.79, 4.465, 22.034], [10.085, 1.613, 15.435], [0.896, 2.728, 20.119], [6.973, 1.613, 17.938], [4.261, 0.963, 21.84], [7.112, 6.213, 23.853], [4.302, 9.714, 23.798], [5.312, 9.919, 17.505], [5.92, 2.692, 16.452], [8.257, 0.964, 23.422], [0.202, 6.116, 20.276], [4.302, 6.211, 23.793], [8.261, 7.962, 23.424], [1.545, 7.963, 22.034], [3.008, 4.461, 23.424], [7.109, 2.715, 23.851], [6.792, 7.962, 22.036], [5.672, 2.714, 22.324], [7.111, 9.712, 23.851], [1.44, 0.843, 19.702], [4.774, 7.634, 15.079], [5.673, 9.712, 22.325], [2.683, 9.176, 16.358], [7.825, 3.42, 16.081], [0.422, 2.714, 22.321], [3.495, 5.743, 16.004], [8.259, 4.464, 23.424], [1.536, 0.963, 22.033], [0.678, 4.562, 19.132], [0.424, 6.214, 22.324], [2.704, 4.502, 18.761], [5.695, 9.524, 15.42], [4.267, 7.969, 21.843], [4.299, 2.713, 23.792], [8.013, 5.123, 20.076], [9.073, 8.046, 14.742], [4.863, 4.916, 13.214], [5.779, 9.084, 12.255], [0.128, 9.415, 15.06], [2.856, 3.604, 16.536], [7.126, 9.064, 14.075], [9.102, 2.156, 17.428], [4.408, 9.846, 13.884], [8.885, 3.976, 13.747], [0.602, 0.973, 17.884], [1.623, 1.683, 12.835], [5.682, 4.638, 17.641], [4.051, 1.54, 13.798], [10.233, 6.335, 17.988], [1.429, 8.568, 11.878], [6.644, 5.397, 14.818], [9.047, 5.749, 15.712], [0.891, 6.714, 15.695], [9.947, 2.164, 13.311]]}, "structure_after_r2SCAN": {"cell_angstrom": [10.5, 10.5, 29.0], "elements": "O Si O Si O O O Si Si Si Si O O O O O O O Si O O O O O O O O Si Si O O O Si Si Si Si O O O O O Si O Si Si O O Si O O O Si Si Si O O Si O O O O O O O O O O Si Si O O Si O O O O Hf O Hf O Hf O O O O O O O Hf O O O O Hf O Hf Hf Hf Hf Hf O O O O O O O O Hf Hf O O O O O O O O Hf Hf O O Hf O Hf O O Hf O Hf O Hf O O Hf O Hf O Hf Hf O Hf O O Sm Sm Sm Sm O Sm O Sm O O O O O Sm O O O O O Sm", "tags": "11100011011101111000110011011101001011001111000111100000000100000100000112211211111112122112122122112222121111211122211212222222211211212212112211111111111111111111", "positions_angstrom": [[0.64, 3.855, 16.858], [8.068, 4.236, 14.957], [6.748, 2.346, 10.003], [8.991, 2.382, 6.249], [5.299, 9.043, 7.149], [9.316, 6.219, 5.163], [4.678, 3.045, 15.034], [8.568, 0.052, 11.064], [4.609, 7.704, 7.732], [0.539, 4.779, 10.292], [6.434, 1.872, 11.554], [1.794, 10.294, 10.057], [9.418, 9.768, 7.511], [10.09, 10.372, 11.675], [6.918, 5.64, 9.568], [3.044, 3.654, 12.507], [4.248, 5.126, 9.567], [3.86, 3.095, 8.037], [1.38, 1.75, 6.608], [6.755, 5.609, 5.156], [0.546, 3.451, 11.308], [4.914, 7.589, 9.336], [10.026, 8.776, 5.162], [5.055, 3.831, 5.897], [7.967, 1.262, 12.053], [8.809, 0.806, 9.644], [8.08, 2.36, 7.603], [5.435, 6.151, 10.03], [1.106, 6.992, 12.357], [2.427, 6.664, 13.264], [10.437, 7.407, 7.361], [5.474, 0.573, 11.684], [5.292, 5.45, 5.83], [2.692, 6.386, 6.18], [2.647, 0.927, 9.315], [8.342, 5.941, 8.789], [5.399, 6.43, 11.622], [9.616, 5.248, 9.604], [0.071, 2.704, 6.522], [8.96, 0.892, 5.545], [1.728, 4.269, 9.324], [2.031, 2.721, 11.694], [1.148, 6.044, 11.053], [0.699, 9.465, 10.836], [9.948, 10.167, 6.013], [8.339, 5.241, 7.348], [8.464, 3.611, 5.33], [7.566, 1.506, 8.871], [7.712, 9.248, 11.077], [10.15, 6.927, 13.02], [5.846, 3.006, 12.498], [4.161, 2.634, 6.515], [5.199, 0.071, 7.664], [8.218, 5.172, 5.729], [0.951, 0.298, 6.01], [2.693, 2.35, 5.843], [10.4, 7.28, 5.73], [2.547, 5.174, 7.274], [3.906, 0.121, 8.642], [10.345, 8.627, 9.748], [8.208, 7.57, 8.63], [5.4, 6.366, 7.196], [3.919, 6.022, 5.146], [6.625, 0.3, 8.371], [1.715, 1.569, 8.172], [2.898, 2.067, 10.443], [4.995, 1.237, 6.537], [9.597, 8.398, 8.361], [3.162, 4.442, 8.601], [3.12, 7.67, 7.074], [1.366, 6.71, 5.329], [10.488, 5.312, 16.479], [4.394, 1.877, 17.671], [2.05, 9.447, 23.716], [2.051, 5.95, 23.72], [9.376, 3.412, 18.811], [4.724, 4.212, 19.406], [2.049, 2.447, 23.716], [7.258, 8.534, 18.41], [1.632, 7.94, 18.365], [5.375, 0.672, 19.097], [3.422, -0.218, 19.263], [2.51, 1.302, 15.293], [5.975, 5.575, 20.03], [5.924, 0.698, 15.223], [4.456, 4.2, 21.707], [9.08, 9.187, 18.01], [9.705, 4.205, 21.706], [3.201, 7.698, 23.292], [6.25, 9.527, 19.937], [0.513, 9.518, 20.097], [9.709, 7.697, 21.707], [6.898, 7.518, 16.639], [3.198, 0.698, 23.289], [6.976, 0.7, 21.903], [5.457, 6.024, 16.438], [0.615, 9.448, 22.187], [5.866, 5.949, 22.191], [3.51, 8.503, 18.166], [10.303, 7.759, 19.225], [9.702, 0.704, 21.704], [1.73, 4.2, 21.902], [9.742, 9.452, 23.655], [9.74, 2.452, 23.656], [5.65, 2.53, 20.017], [9.743, 5.949, 23.662], [8.274, 7.107, 19.332], [4.466, 6.806, 17.99], [1.33, -0.081, 15.913], [2.604, 7.245, 15.138], [6.98, 4.201, 21.901], [10.082, 0.856, 15.382], [1.049, 2.422, 20.027], [7.006, 1.16, 17.924], [4.452, 0.699, 21.706], [7.302, 5.949, 23.72], [4.492, 9.45, 23.664], [5.412, 9.484, 17.52], [5.975, 2.268, 16.417], [8.447, 0.7, 23.288], [0.376, 5.88, 20.127], [4.492, 5.947, 23.66], [8.452, 7.698, 23.291], [1.735, 7.699, 21.9], [3.198, 4.197, 23.29], [7.299, 2.451, 23.718], [6.982, 7.698, 21.902], [5.862, 2.45, 22.19], [7.301, 9.448, 23.717], [1.623, 0.545, 19.622], [4.756, 7.308, 14.972], [5.863, 9.448, 22.191], [3.026, 8.995, 16.301], [7.893, 3.02, 16.062], [0.613, 2.45, 22.187], [3.545, 5.373, 15.647], [8.45, 4.2, 23.29], [1.727, 0.699, 21.9], [0.773, 4.221, 19.058], [0.615, 5.95, 22.191], [2.785, 4.192, 18.704], [5.684, 9.17, 15.361], [4.457, 7.705, 21.709], [4.489, 2.449, 23.659], [8.209, 4.952, 19.907], [9.264, 7.751, 14.779], [4.704, 4.858, 13.338], [5.853, 8.77, 12.154], [0.832, 8.745, 14.911], [2.929, 3.28, 16.465], [7.206, 8.73, 14.11], [9.186, 1.572, 17.463], [4.482, 9.56, 13.783], [8.83, 3.657, 13.695], [0.93, 0.679, 17.772], [1.604, 1.531, 12.687], [5.608, 4.246, 17.533], [4.146, 1.306, 13.588], [10.188, 5.978, 17.896], [1.446, 8.503, 11.848], [6.653, 5.049, 14.849], [9.075, 5.375, 15.642], [0.95, 6.231, 15.624], [9.941, 1.806, 13.341]]}, "notes_on_the_results": {"known_limit": "Where our DFT code holds a lanthanide's 4f shell in the core, it uses pslibrary's PAW files with an added f projector. That projector was set by agreement with VASP, so a repeat in VASP isn't wholly independent. "}, "run_times": ["melt and quench of 2 cells with the learned potential PET-MAD, 64 runs (164 atoms): 2,172 to 5,386 s each on 4 vCPUs (AMD EPYC, Intel Xeon).", "r²SCAN relaxation in our DFT code, 128 runs (164 atoms): 154 to 1,190 s each on 16 vCPUs (AMD EPYC, Intel Xeon).", "HSE06 single point in our DFT code, 4 runs (164 atoms): 457 to 624 s each on 16 vCPUs (AMD EPYC)."]}